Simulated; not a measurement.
{"formula": "Ba2Rh2In", "space_group": "Immm", "property": "relaxed structure and formation energy", "method": {"name": "r²SCAN", "program": "dft", "known_error": "On alloys and other crystals with few anions or none in our tests, it missed measured formation enthalpies by 0.05 eV per atom and volumes by 1.5% on average. Its competing phases and elements may have used any of our builds. Put on one zero, their energies agreed within 0.13 meV per atom in nine of ten, but about one magnetic run in fifty ended in another state."}, "notes": ["A learned potential took the relaxation's first steps, and DFT finished it. No distortion of lower symmetry was looked for, except any that an order of spins or orbitals brings, so the crystal may be unstable against one.", "The hull is built from a list of measured and predicted phases of these elements, in the same method. Most of those were relaxed by a learned potential and then loosely by DFT, which in a few left the potential's cell as it was.", "In our tests the cohesive energies of 22 transition metals missed by 0.4 eV per atom on average, and a compound carries its elements' errors in proportion.", "The states at the Fermi level are averaged over about 0.1 eV.", "The formation energy is relative to bcc Ba, fcc Rh and tetragonal In."], "structure": {"cell": {"a": 4.366, "b": 6.097, "c": 10.071}, "sites": [["Ba", "4i", 0, 0, 0.3025], ["Rh", "4g", 0, 0.2764, 0], ["In", "2b", 0, 0.5, 0.5]], "relaxed_in": "r²SCAN", "before_relaxation": {"source": "a calculated one from the Alexandria database", "space_group": "Immm", "cell": {"a": 4.427, "b": 6.174, "c": 10.075}, "sites": [["Ba", "4i", 0, 0, 0.3017], ["Rh", "4g", 0, 0.273, 0], ["In", "2b", 0, 0.5, 0.5]]}}, "values": {"formation_energy_eV_per_atom": -0.386, "energy_above_hull_meV_per_atom": 32, "cohesive_energy_eV_per_atom": 3.86, "band_gap_eV": 0.0, "states_at_fermi_level_per_eV_per_atom": 0.57, "unenhanced_sommerfeld_coefficient_mJ_per_K2_per_mol_of_atoms": 1.34, "density_g_per_cm3": 7.37, "volume_Å3_per_atom": 26.81, "magnetic_order": "none", "dimensions_of_bonding": 3, "is_polar": false, "nearest_neighbours_Å": {"Rh–Rh": 2.73, "Rh–In": 2.76, "Ba–Rh": 3.25}, "neighbours": {"Ba": "6 Rh (4 at 3.25 and 2 at 3.48 Å), 4 In (2 at 3.64 and 2 at 3.75 Å) and 5 Ba (4 at 3.90 and 1 at 3.98 Å)", "Rh": "1 Rh at 2.73 Å, 2 In at 2.76 Å and 6 Ba (4 at 3.25 and 2 at 3.48 Å) [1 more Rh at 3.37 Å]", "In": "4 Rh at 2.76 Å and 8 Ba (4 at 3.64 and 4 at 3.75 Å) [icosahedron]"}, "lowest_mixture_of_other_formulas": [{"formula": "Ba3Rh3In", "space_group": "Cmcm", "share_of_atoms": 0.7, "formation_energy_eV_per_atom": -0.354, "structure_is_from": "Alexandria"}, {"formula": "BaRhIn", "space_group": "P2_1/c", "share_of_atoms": 0.3, "formation_energy_eV_per_atom": -0.508, "structure_is_from": "Alexandria"}], "energy_above_that_mixture_meV_per_atom": 15}, "notes_on_the_results": {"notes": ["The crystal lies 32 meV per atom above another structure of this formula, one from OQMD in space group C2/c. That structure has a formation energy of −0.418 eV per atom and 27.0 Å³ per atom, and is listed with 10 atoms in its primitive cell. On its own mesh of k-points, that structure's gap is zero in r²SCAN.", "No lower state came from starting with parallel or opposed spins."]}, "run_times": {"relaxation_and_ground_state": ["The learned potential PET-MAD, first guess at the structure, which DFT may not use (5 atoms): 10 s on 4 vCPUs (AMD EPYC).", "r²SCAN single point, 11 runs: from 8 s (5 atoms, 72 k-points, spin-polarised) to 17 s (10 atoms, 120 k-points, spin-polarised, light settings) on 4 vCPUs (AMD EPYC), summing to 2.2 min.", "r²SCAN single point, 2 runs (10 atoms, spin-polarised, light settings): 6 s (128 k-points) and 9 s (160 k-points) on 16 vCPUs (AMD EPYC).", "r²SCAN relaxation (5 atoms, 300 k-points, 7 steps): 21 s on 4 vCPUs (AMD EPYC).", "r²SCAN single point with band energies (5 atoms, 320 k-points, bands at 323 k-points): 8 s on 16 vCPUs (AMD EPYC).", "Together these used 17 vCPU-minutes."]}}